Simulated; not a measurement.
{"formula": "La6Ge2Te3S", "space_group": "C2/m", "property": "band gap", "method": {"name": "HSE06, without phonons or spin–orbit coupling, but for the values that name the coupling", "program": "dft", "known_error": "In our tests HSE06 closed several narrow gaps, of up to 0.3 eV, and an optical one of 0.75 eV. A zero can also be false where the real crystal has a lower symmetry."}, "notes": ["The calculation keeps the crystal's symmetry, so it could miss a gap that needs orbitals or charges to order, or atoms to pair."], "structure": {"cell": {"a": 19.582, "b": 4.431, "c": 8.992, "beta": 104.97}, "sites": [["La", "4i", 0.1609, 0, 0.5973], ["La", "4i", 0.1723, 0, 0.0686], ["La", "4i", 0.4936, 0, 0.2651], ["Ge", "4i", 0.3357, 0, 0.1716], ["Te", "2a", 0, 0, 0], ["Te", "4i", 0.3338, 0, 0.6665], ["S", "2c", 0, 0, 0.5]], "relaxed_in": "r²SCAN+rVV10", "starting_structure": "a calculated one from the Alexandria database"}, "values": {"band_gap_eV": 0.0, "band_gap_with_spin_orbit_eV": 0.0}, "ground_state": {"method": "r²SCAN+rVV10", "program": "dft", "energy_above_hull_meV_per_atom": 17, "band_gap_eV": 0.0, "band_gap_with_spin_orbit_eV": 0.0, "magnetic_order": "none"}, "notes_on_the_results": {"notes": ["When HSE06 is made self-consistent with spin–orbit coupling, there is still no gap."]}, "run_times": {"this_property": ["HSE06 single point with band energies (12 atoms, 36 k-points, bands at 10 k-points): 37 s on 16 vCPUs (AMD EPYC).", "r²SCAN+SOC single point with band energies (12 atoms, 80 k-points, with a search for the band edges over many further k-points): 28 s on 16 vCPUs (AMD EPYC).", "HSE06+SOC single point with band energies (12 atoms, 36 k-points, bands at 3 k-points): 3.1 min on 32 vCPUs (Intel Xeon).", "r²SCAN single point (12 atoms, 24 k-points): 10 s on 4 vCPUs (AMD EPYC).", "r²SCAN single point (12 atoms, 288 k-points): 20 s on 16 vCPUs (AMD EPYC).", "r²SCAN single point with band energies (12 atoms, 135 k-points, bands at 196 k-points): 28 s on 16 vCPUs (AMD EPYC).", "Together these used 2.2 vCPU-hours."]}}